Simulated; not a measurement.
{"formula": "BaCaNi3", "space_group": "P3m1", "property": "a calculation that gave no result", "of": {"calculation": "the spins' linear response", "settings": {"transition": "Curie", "functional": "r2SCAN"}}, "method": {"name": "the spins' linear response, for the crystal as relaxed in r²SCAN+rVV10", "program": "dft"}, "caution": "The crystal's structure or ground state is in some doubt; see the notes after the results.", "structure": {"cell": {"a": 4.056, "c": 8.593}, "sites": [["Ba", "1a", 0, 0, 0], ["Ca", "1b", "1/3", "2/3", 0.4506], ["Ni", "1a", 0, 0, 0.6734], ["Ni", "1b", "1/3", "2/3", 0.7528], ["Ni", "1c", "2/3", "1/3", 0.7037]], "relaxed_in": "r²SCAN+rVV10", "starting_structure": "a calculated one from the Open Quantum Materials Database"}, "ground_state": {"method": "r²SCAN+rVV10", "program": "dft", "energy_above_hull_meV_per_atom": 62, "magnetic_order": "ferromagnetic", "kind_of_order_is_decided_in_this_method": false}, "notes_on_the_results": {"notes": ["The calculation in r²SCAN gave no ordering temperature. The response couldn't be completed, as happens where a moment dies on the finer mesh or the state is unstable, so there are no values.", "The remaining notes are on the crystal's structure and ground state.", "The magnetic order is undecided, since the lowest states are too close to rank with confidence. DFT often gives a metal weak moments that the real one lacks, so this one's may not be real."]}, "run_times": {"this_calculation": ["r²SCAN single point (5 atoms, 196 k-points, spin-polarised, light settings): 21 s on 4 vCPUs (Intel Xeon).", "r²SCAN single point with exchange couplings, stopped by an error (5 atoms, 882 k-points, spin-polarised): 4.2 min on 16 vCPUs (AMD EPYC).", "Together these used 69 vCPU-minutes."]}}